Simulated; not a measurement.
{"formula": "Cs2GeI2Br2", "space_group": "I4/mmm", "property": "orbital make-up of the electronic states", "method": {"name": "r²SCAN+rVV10, with Löwdin's projections of the states", "program": "our DFT code", "known_error": "In our tests on 61 crystals, our DFT code and VASP agreed within 0.05 eV on a centre and 1 point on a share nine times in ten, but another choice of orbitals often changes a share by 10 to 60% of itself, and typically moves a centre by 0.1 eV, or by 0.3 for an early metal's d and 0.7 for a metal's p."}, "notes": ["Our DFT code projects the states on free atoms' orbitals, made orthogonal by Löwdin's method, and our own script averages over energy, so counts and shares are approximate.", "A shell's centre is the mean energy of the middle 80% of its filled states, over all its element's atoms, and its marks are the means around their 10% and 90% points. Its count includes its share of the bonds, so a formally empty shell has one too.", "Energies are from the valence-band top, and states are counted down to −17 eV. A shell may have gaps between its marks, so its centre is a mean and needn't be a level. Weight in a distant band can pull a mark far out, and the centre too.", "The shares of the highest filled and the lowest empty state are means over any states that are degenerate with them. Those within 0.3 eV can differ, since a flatter band nearby can outweigh that state.", "The rest of the states lies in shells that aren't named, such as most elements' outer s, or in no orbital, as between the atoms. Most metals' empty p shells aren't projected on, so their neighbours' counts and shares take in part of that weight.", "The empty d shell of Cs isn't projected on, so the other atoms' shares take in part of that weight.", "These states are calculated without spin–orbit coupling, which would split Br 4p, Cs 5p and I 5p.", "The remaining notes are on the crystal's structure and ground state.", "With spin–orbit coupling a gap in r²SCAN+rVV10 is usually too narrow, so it needn't be nearer the real one than the gap without."], "caution": "The crystal's structure or ground state is in some doubt; see the notes after the results.", "structure": {"cell": {"a": 5.804, "c": 17.947}, "sites": [["Cs", "4e", 0, 0, 0.3535], ["Ge", "2a", 0, 0, 0], ["I", "4c", 0, 0.5, 0], ["Br", "4e", 0, 0, 0.1568]], "relaxed_in": "r²SCAN+rVV10", "starting_structure": "a calculated one from the Open Quantum Materials Database"}, "values": {"filled_shells": {"Cs 5p": {"electrons_per_atom": 6.0, "centre_eV": -8.6, "lower_mark_eV": -8.7, "upper_mark_eV": -8.5}, "Ge 4s": {"electrons_per_atom": 1.9, "centre_eV": -7.15, "lower_mark_eV": -10.8, "upper_mark_eV": -1.1}, "Ge 4p": {"electrons_per_atom": 1.9, "centre_eV": null, "lower_mark_eV": null, "upper_mark_eV": -2.3}, "I 5p": {"electrons_per_atom": 5.3, "centre_eV": -2.62, "lower_mark_eV": -4.9, "upper_mark_eV": -1.6}, "Br 4p": {"electrons_per_atom": 5.6, "centre_eV": -2.48, "lower_mark_eV": -3.7, "upper_mark_eV": -1.8}}, "shares_within_0.3_eV_of_the_valence_band_top_percent": {"I 5p": 48, "Ge 4s": 31, "Br 4p": 12, "Ge 4p": 6, "the rest": 3}, "shares_within_0.3_eV_of_the_conduction_band_bottom_percent": {"Ge 4p": 77, "I 5p": 4, "Br 4p": 3, "the rest": 16}, "shares_of_the_highest_filled_state_percent": {"I 5p": 54, "Ge 4s": 34, "Br 4p": 10, "the rest": 2}, "shares_of_the_lowest_empty_state_percent": {"Ge 4p": 79, "Br 4p": 4, "the rest": 17}}, "ground_state": {"method": "r²SCAN+rVV10", "program": "our DFT code", "energy_above_hull_meV_per_atom": 54, "magnetic_order": "none"}, "notes_on_the_results": {"notes": ["Part of Ge 4p lies far down, among the s bands, which pull its lower mark down to −13.3 eV, and can pull its centre too, which comes out at −4.95 eV, so neither is given as a value.", "The highest energy at which Cs 5p holds most of the states is −8.42 eV, with no empty range between that and the next filled states.", "The remaining notes are on the crystal's structure and ground state.", "The crystal lies 54 meV per atom above another structure of this formula, one from our own calculations in space group I4/mmm too but with its atoms arranged differently.", "At its size, the gap in r²SCAN+rVV10 is typically 20 to 40% too narrow, by our tests, and can be under half the real one."]}, "run_times": {"this_property": ["Our DFT code, r²SCAN+rVV10 single point with density of states (7 atoms, 5×5×5 k-mesh, 10×10×10 k-mesh for the density of states): 9 s on 16 vCPUs (AMD EPYC)."]}}